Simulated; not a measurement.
{"formula": "CaAl2Si2", "space_group": "P6_3/mmc", "property": "electric field gradients and quadrupole couplings", "method": {"name": "r²SCAN", "program": "dft", "known_error": "In our tests on 74 crystals, 83 quadrupole couplings of various elements lay typically 10% from the measured ones, and within 25% four times in five, though small ones can be far off."}, "notes": ["The gradients are for atoms at rest. Vzz is the tensor's principal value of largest size. A coupling is the size of eQVzz/h, for the isotope's tabulated quadrupole moment Q (Stone, IAEA, INDC(NDS)-0833, 2021)."], "caution": "Some of these results are doubtful; see the notes after them.", "structure": {"cell": {"a": 4.141, "c": 14.238}, "sites": [["Ca", "2b", 0, 0, 0.25], ["Al", "4f", "1/3", "2/3", 0.065], ["Si", "4f", "1/3", "2/3", 0.6161]], "relaxed_in": "r²SCAN", "starting_structure": "a calculated one from the Alexandria database"}, "values": {"sites": {"Ca": {"Vzz_1e21_V_per_m2": -1.05, "asymmetry": 0.0, "isotope": "43Ca", "quadrupole_coupling_size_MHz": 1.04, "highest_NQR_line_MHz": 0.223}, "Al": {"Vzz_1e21_V_per_m2": 0.2, "asymmetry": 0.0, "Vzz_axis": "along c (towards a neighbouring Si)", "isotope": "27Al", "quadrupole_coupling_size_MHz": 0.72, "highest_NQR_line_MHz": 0.216}, "Si": {"Vzz_1e21_V_per_m2": 0.6, "asymmetry": 0.0}}}, "ground_state": {"method": "r²SCAN", "program": "dft", "energy_above_hull_meV_per_atom": 35, "magnetic_order": "none"}, "notes_on_the_results": {"notes": ["By Löwdin's projections, Al's p orbital along the axis of Vzz holds 0.67 electrons, and the two across it 0.64 each on average. These counts move charge from anions to cations, so they compare only between sites with like neighbours, and to about 0.03 electron. In our tests an imbalance of under 0.2 electron followed the gradient poorly.", "At Ca and Si, a coarser mesh of k-points may change the gradient by up to a quarter, or by 0.04 × 10²¹ V/m² where it is small.", "The remaining notes are on the crystal's structure and ground state.", "The crystal lies 35 meV per atom above another structure of this formula, a measured one (COD 1529999) in space group P-3m1."]}, "run_times": {"this_property": ["r²SCAN single point with electric field gradients (10 atoms, 2,400 k-points): 7 s on 16 vCPUs (AMD EPYC).", "r²SCAN single point with electric field gradients (10 atoms, 1,125 k-points): 10 s on 4 vCPUs (AMD EPYC).", "r²SCAN single point (10 atoms, 576 k-points): 12 s on 4 vCPUs (AMD EPYC).", "Together these used 3.3 vCPU-minutes."]}}